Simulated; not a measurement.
{"formula": "VPS4", "space_group": "C2/m", "property": "electric field gradients and quadrupole couplings", "method": {"name": "r²SCAN+rVV10", "program": "dft", "known_error": "In our tests on 74 crystals, none a known magnet or with a U, 83 quadrupole couplings lay typically 10% from the measured ones, but small ones can be far off, and in four salts with nearly degenerate d orbitals Fe's Mössbauer splittings were mostly 1.6 to 3 times too large."}, "notes": ["The gradients are for atoms at rest. Vzz is the tensor's principal value of largest size. A coupling is the size of eQVzz/h, for the isotope's tabulated quadrupole moment Q (Stone, IAEA, INDC(NDS)-0833, 2021). A site's number counts its element's sites in the structure's order.", "The gradients are those of the magnetic state, whose order, uneven filling of the orbitals or slight distortion can give a site a gradient or an asymmetry that the structure's symmetry forbids. Where it makes a site's atoms differ, the largest is given. An NQR line leaves out the hyperfine field of that order, which would split it.", "The remaining notes are on the crystal's structure and ground state.", "Without a U, the gap in r²SCAN+rVV10 of a compound with moments on an open d shell can be several times too narrow.", "r²SCAN+rVV10 can choose the wrong magnetic order, or give one to a crystal that really has none."], "structure": {"cell": {"a": 10.899, "b": 7.277, "c": 6.225, "beta": 91.45}, "sites": [["V", "4g", 0, 0.247, 0], ["P", "4i", 0.3013, 0, 0.1685], ["S", "4i", 0.1098, 0, 0.1981], ["S", "4i", 0.3671, 0, 0.8604], ["S", "8j", 0.1313, 0.2646, 0.699]], "relaxed_in": "r²SCAN+rVV10", "starting_structure": "a calculated one from the Open Quantum Materials Database"}, "values": {"sites": {"V": {"Vzz_1e21_V_per_m2": 5.38, "asymmetry": 0.66, "Vzz_axis": "at 74° to its shortest bond (to S)", "isotope": "51V", "quadrupole_coupling_size_MHz": 6.77, "highest_NQR_line_MHz": 1.38}, "P": {"Vzz_1e21_V_per_m2": 1.81, "asymmetry": 0.78}, "S1": {"Vzz_1e21_V_per_m2": 17.0, "asymmetry": 0.19, "isotope": "33S", "quadrupole_coupling_size_MHz": 28.5, "highest_NQR_line_MHz": 14.3}, "S2": {"Vzz_1e21_V_per_m2": 15.0, "asymmetry": 0.11, "isotope": "33S", "quadrupole_coupling_size_MHz": 25.1, "highest_NQR_line_MHz": 12.6}, "S3": {"Vzz_1e21_V_per_m2": 16.6, "asymmetry": 0.14, "isotope": "33S", "quadrupole_coupling_size_MHz": 27.9, "highest_NQR_line_MHz": 14.0}}}, "ground_state": {"method": "r²SCAN+rVV10", "program": "dft", "energy_above_hull_meV_per_atom": 0, "magnetic_order": "antiferromagnetic"}, "notes_on_the_results": {"notes": ["By Löwdin's projections, V's d orbitals hold 3.63 electrons, and dxy + dx²−y² − (dxz + dyz)/2 − dz² is +0.33, with z along the axis of Vzz. These counts move charge from anions to cations, so they compare only between sites with like neighbours, and to about 0.03 electron. A positive imbalance makes Vzz more positive, but uneven p orbitals, which aren't counted, often outweigh it."]}, "run_times": {"this_property": ["r²SCAN+rVV10 single point with electric field gradients (24 atoms, 75 k-points, spin-polarised): 49 s on 16 vCPUs (AMD EPYC).", "r²SCAN+rVV10 single point (24 atoms, 75 k-points, spin-polarised): 62 s on 16 vCPUs (AMD EPYC).", "Together these used 30 vCPU-minutes."]}}